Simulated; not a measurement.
{"formula": "FeB2", "space_group": "P6_3/mmc", "property": "plasma frequency and Fermi velocity", "method": {"name": "r²SCAN", "program": "The DFT code and BoltzTraP2 26.3.1", "known_error": "In our tests on 28 metals, its plasma frequencies missed the measured ones by 13% in the median and were mostly too high, most of all in the magnets Fe and FeSn, at 1.7 and 2.6 times the measured."}, "notes": ["BoltzTraP2 interpolated the bands from 864 irreducible k-points. The sums over the Fermi surface are at 300 K, without spin–orbit coupling. The plasma frequency is Drude's, unscreened. All electrons are taken to have one mean free path λ, which isn't calculated. Correlations that make electrons heavier are left out.", "These are the figures of the magnetic order that is given, and can change much with that order.", "The remaining notes are on the crystal's structure and ground state.", "r²SCAN puts the magnetic metals Cr, Fe and Co too low in energy beside many of their compounds, so one that has been made can seem unstable, most of all where that element is among its competing phases.", "r²SCAN can give a metal moments that are too large, or that the real one lacks, and can choose the wrong order."], "caution": "The crystal's structure or ground state is in some doubt; see the notes after the results.", "structure": {"cell": {"a": 2.8, "c": 6.704}, "sites": [["Fe", "2c", "1/3", "2/3", 0.25], ["B", "4f", "1/3", "2/3", 0.5559]], "relaxed_in": "r²SCAN", "starting_structure": "a calculated one from the Alexandria database"}, "values": {"plasma_frequency_eV": 2.51, "rms_fermi_velocity_1e5_m_per_s": 2.62, "resistivity_times_mean_free_path_1e-16_ohm_m2": 22.1, "lowest_plasma_frequency_eV": 1.98, "highest_plasma_frequency_eV": 3.32, "resistivity_times_mean_free_path_along_best_axis_1e-16_ohm_m2": 13.8, "resistivity_times_mean_free_path_along_worst_axis_1e-16_ohm_m2": 31.6}, "ground_state": {"method": "r²SCAN", "program": "dft", "energy_above_hull_meV_per_atom": 68, "magnetic_order": "antiferromagnetic"}, "notes_on_the_results": {"notes": ["The plasma frequency is 1.98 eV in the ab plane and 3.32 along c, with a root mean square of 2.51.", "The resistivity times λ is 31.6 × 10⁻¹⁶ Ω m² in the ab plane and 13.8 along c, with a harmonic mean of 22.1.", "The remaining notes are on the crystal's structure and ground state.", "Another structure of this formula, one from the Materials Project in space group Pnma, lies 28 meV per atom below the crystal."]}, "run_times": {"this_property": ["r²SCAN single point with band energies (6 atoms, 2,592 k-points, bands at 132 k-points, spin-polarised): 24 s on 4 vCPUs (AMD EPYC).", "r²SCAN single point with band energies, 4 runs (6 atoms, 2,592 k-points, spin-polarised): from 9 s (bands at 336 k-points) to 19 s (bands at 864 k-points) on 16 vCPUs, summing to 51 s.", "BoltzTraP2, band interpolation and Boltzmann transport, 3 runs (6 atoms, 6 bands): from 5 s (132 irreducible k-points) to 9 s (864 irreducible k-points) on 4 vCPUs (AMD EPYC), summing to 20 s.", "Together these used 17 vCPU-minutes."]}}